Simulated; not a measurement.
{"formula": "NbO2", "space_group": "P4_2/mnm", "property": "optical response and colour of a metal", "method": {"name": "r²SCAN", "program": "dft", "known_error": "In our tests on 21 metals, its reflectance near 633 nm missed the measured one by 4 percentage points in the median, but by 19 to 28 in copper, TiN and AuAl₂, and in an earlier test by 38 in VN."}, "notes": ["The spectrum is that of independent particles, without local fields or spin–orbit coupling. The free electrons' damping isn't calculated, but taken as 0.1 eV. The transitions between bands are smeared by 0.1 eV, and their lifetimes, which would smooth peaks and dips, are left out.", "Correlation, which makes the electrons of a narrow d band heavier, is left out, so the real plasma energies are probably lower.", "The lowest plasmon is taken as the first energy at which ε₁ rises through zero with an ε₂ under 2, or under 5 if that zero is sharp. The strongest peak of energy loss can lie far higher.", "The remaining notes are on the crystal's structure and ground state.", "A real form can lie above another if it is made at high pressure or temperature. DFT can also misrank two forms, as r²SCAN puts rutile above anatase, and hcp Co above bcc."], "values": {"unscreened_plasma_energy_of_free_electrons_eV": 4.59, "least_unscreened_plasma_energy_over_polarisations_eV": 3.07, "polarisation_of_plasmon_and_onset": "along c", "lowest_plasmon_eV": 2.96, "interband_onset_eV": null, "width_of_clear_window_above_plasmon_eV": 0.72, "reflectance_percent": {"450 nm": 34, "550 nm": 34, "633 nm": 35, "650 nm": 35}, "permittivity_at_633_nm": {"ε1": -0.43, "ε2": 1.5}, "dip_in_reflectance": {"wavelength_nm": 400, "reflectance_percent": 12}, "interband_ε2": {"0.5 eV": 7.1, "0.75 eV": 1.4, "1 eV": 1.3, "1.25 eV": 1.9, "1.5 eV": 1.9, "2 eV": 1.2, "3 eV": 0.12, "5 eV": 5.7}, "plasmonic_quality_−ε1/ε2_at_633_nm": 0.28, "colour_CIELAB": {"L*": 65, "a*": 0, "b*": 4, "C*": 4}, "sunlight_absorbed_by_an_opaque_piece_percent": 56, "daylight_through_a_10_nm_film_percent": 76, "width_of_hyperbolic_range_eV": 1.36, "absorption_of_a_small_sphere_in_water_um2_per_um3": {"400 to 700 nm": 24, "700 to 1350 nm": 14}, "mean_interband_ε2_from_800_to_2500_nm": 2.1}, "structure": {"cell": {"a": 4.94, "c": 2.895}, "sites": [["Nb", "2a", 0, 0, 0], ["O", "4f", 0.2873, 0.2873, 0]], "relaxed_in": "r²SCAN", "starting_structure": "a calculated one from the Materials Project"}, "ground_state": {"method": "r²SCAN", "program": "dft", "energy_above_hull_meV_per_atom": 51, "magnetic_order": "none"}, "notes_on_the_results": {"notes": ["A reflectance is a flat surface's at normal incidence, and the colour is that of its mirror reflection in daylight. They and ε are means over polarisations. The film is free-standing, and the sunlight is AM1.5G. The sphere is far smaller than the wavelength, and a value for a range is a mean over photon energy. The dip is the lowest clear local minimum from 390 to 750 nm, and its place is only rough.", "The crystal is so anisotropic that the film is calculated from the whole tensor of ε, and not from its mean. The film's value is the daylight that passes through flat grains which are much wider than the wavelength, averaged over all their orientations, for unpolarised light that falls face on. A single crystal 10 nm thick would pass 62 to 88%, depending on its orientation. A film whose grains are far smaller than its thickness would pass 73%, by Bruggeman's effective medium. We haven't tested either model of the grains against a measured film, and grains of a size between them can give a value outside both.", "The free electrons' plasma energy is 4.59 eV (3.1 across c and 6.7 along c). The plasmon is given for light polarised along c, where the crystal conducts best. With the transitions between bands, the lowest plasmon lies at 2.96 eV, where that polarisation's ε₁ rises through zero and ε₂, with the free electrons' part, is 0.26. By axis, the lowest plasmons are: 1.26 eV across c and 2.96 eV along c.", "Up to 8 eV, the mean ε₂ of the transitions between bands has local peaks of 2.0 at 1.4 eV and 8.7 at 5.8 eV. For light polarised along c, the ε₂ of the transitions between bands is already over 1 at 0.3 eV, the lowest energy that is looked at, so no onset is given. But it falls under 1 higher up. Counting only energies below 5 eV, it stays there longest from 2.23 eV, and that stretch ends at 3.67 eV. It stays under 1 from the plasmon up to 3.67 eV, which is a clear window of 0.72 eV.", "At 633 nm, by axis, ε is 3.0 + 1.3i across c and −7.4 + 1.9i along c. Depending on the polarisation, it reflects 10% across c and 85% along c, a contrast of 75 points.", "Between 0.5 and 5 eV, a small sphere of it in water absorbs with its most prominent peak at 2.39 eV, where its cross-section for each volume is 82 μm² per μm³ and ε is −3.4 + 1.0i for the polarisation that absorbs most. The sphere's plasmon needs ε₁ near −3.5 and a small ε₂.", "From 1.54 eV to 2.90 eV the crystal is hyperbolic: ε₁ is negative for one polarisation and positive for another, and in both larger in size than ε₂. The loss matters least at 2.28 eV, where ε is 3.6 + 0.96i across c and −4.3 + 1.3i along c. Its lower end is set by the positive ε₁, where ε is 1.7 + 1.7i across c. Its upper end is set by the negative ε₁, where ε is −0.26 + 0.28i along c.", "The remaining notes are on the crystal's structure and ground state.", "The crystal lies 51 meV per atom above another structure of this formula, one from the Materials Project in space group I4_1/a."]}, "run_times": {"this_property": ["r²SCAN single point with independent-particle optics (6 atoms, 882 k-points, 34 empty bands): 8.0 min on 4 vCPUs (AMD EPYC)."]}}